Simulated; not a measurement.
{"formula": "SbO(PO4)", "space_group": "C2/c", "property": "electronic permittivity and Born charges", "method": {"name": "HSE06 perturbation theory, with the ions held, on the structure from r²SCAN", "program": "dft", "known_error": "In our tests of HSE06 on 19 crystals without moments, the electronic permittivity was typically 2% from the measured one, and at worst 35% too low."}, "notes": ["The indices and the reflectance, at normal incidence, hold well below the gap and above the vibrations, and the polarisability is by Clausius and Mossotti's relation. A single permittivity is a mean over directions, and the single index and the reflectance follow from the mean electronic permittivity. The principal indices are listed lowest first, and the birefringence is their spread.", "Tensors have x along a and y in the plane of a and b, and a Born tensor is that of the atom at its site's listed position, with a row for each direction of the field. An element's sites are numbered in the structure's order.", "The structure's stability wasn't tested in HSE06.", "The values leave out spin–orbit coupling.", "The remaining notes are on the crystal's structure and ground state.", "The gap in r²SCAN is typically 20 to 30% too narrow, by our tests."], "caution": "The crystal's structure or ground state is in some doubt; see the notes after the results.", "structure": {"cell": {"a": 6.793, "b": 8.09, "c": 7.059, "beta": 115.98}, "sites": [["Sb", "4a", 0, 0, 0], ["P", "4e", 0, 0.3322, 0.25], ["O", "4e", 0, 0.9097, 0.25], ["O", "8f", 0.0904, 0.2233, 0.1272], ["O", "8f", 0.1837, 0.4424, 0.4034]], "relaxed_in": "r²SCAN", "starting_structure": "a measured one from the Crystallography Open Database"}, "values": {"electronic_permittivity": 2.94, "refractive_index": 1.72, "principal_refractive_indices": [1.698, 1.699, 1.75], "birefringence": 0.051, "reflectance_below_the_gap": 0.069, "electronic_polarisability_Å3_per_formula_unit": 8.18, "electronic_permittivity_tensor": [[2.88, 0, 0], [0, 2.89, 0], [0, 0, 3.06]], "born_charges_e": [{"site": "Sb", "mean": 5.04, "tensor": [[4.98, -0.64, -0.45], [-1.13, 4.7, 0.44], [0.28, -0.06, 5.45]]}, {"site": "P", "mean": 3.86, "tensor": [[3.71, 0, 1.25], [0, 4.11, 0], [-0.27, 0, 3.77]]}, {"site": "O1", "mean": -1.7, "tensor": [[-1.5, 0, 0.76], [0, -1.17, 0], [0.6, 0, -2.43]]}, {"site": "O2", "mean": -1.72, "tensor": [[-1.32, 0.32, 0.22], [0.56, -2.24, -0.76], [0.47, -0.71, -1.61]]}, {"site": "O3", "mean": -1.88, "tensor": [[-2.28, -0.81, -1.0], [-0.72, -1.58, -0.64], [-0.78, -0.59, -1.79]]}]}, "ground_state": {"method": "r²SCAN", "program": "dft", "energy_above_hull_meV_per_atom": 0, "magnetic_order": "none"}, "notes_on_the_results": {"notes": ["The remaining notes are on the crystal's structure and ground state.", "Learned potentials relaxed some other structures of this formula and put them higher, and DFT didn't calculate them, so one may still be lower."]}, "run_times": {"this_property": ["HSE06 single point (14 atoms, 16 k-points): 36 s on 16 vCPUs (AMD EPYC).", "HSE06 DFPT permittivity and Born charges with their ground state, 2 runs (14 atoms): 2.8 min (16 k-points) and 8.6 min (63 k-points) on 16 vCPUs (AMD EPYC).", "Together these used 3.2 vCPU-hours."]}}